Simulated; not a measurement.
{"formula": "CdSn2O2Br2", "space_group": "C2/m", "property": "one free layer's structure and bands, and the energy to peel it off the crystal", "method": {"name": "r²SCAN+rVV10, with HSE06 for the gap that is marked so", "program": "dft", "known_error": "In our tests its exfoliation energies lay within the wide scatter of measurements for three crystals and 35% under the one measurement for a fourth, the gaps of 11 monolayers were on average a fifth narrower than tunnelling spectra give on a substrate (which itself narrows them), and the ionisation energies of three dichalcogenides were within 0.15 eV of the usual values on a substrate, so that with the narrow gaps their affinities came out 0.4 to 0.6 eV too large, while wide-gap BN's ionisation energy was 1.5 eV too small. Those tests were all without HSE06."}, "notes": ["Here k is in the reciprocal vectors of the layer's cell.", "The layer's other figures leave out spin–orbit coupling.", "The layer was relaxed with about 14 Å of vacuum between its images, keeping its symmetry, and wasn't tested for distortions or unstable vibrations. Its cell is converged to about 0.3% by its stress, with any steps made between relaxations in fixed cells.", "The space group and the ground state are the bulk crystal's, as are the sizes of the errors in the later notes, though their warnings about the method hold for the layer too.", "The remaining notes are on the crystal's structure and ground state.", "The gap of an oxide of Zn, Cd, In or tetravalent Sn in r²SCAN+rVV10 is often half the real one."], "caution": "Some of these results are doubtful; see the notes after them.", "structure": {"free_layer": {"layer_group_in_its_standard_setting": "c2/m11", "cell": {"a": 3.707, "b": 6.565, "gamma": 106.4}, "columns": ["element", "x", "y", "height_Å"], "atoms": [["Cd", 0.0, 0.0, 0.0], ["Sn", 0.7344, 0.4688, -1.448], ["Sn", 0.2656, 0.5312, 1.448], ["O", 0.1782, 0.3565, -0.398], ["O", 0.8218, 0.6435, 0.398], ["Br", 0.4675, 0.935, -1.993], ["Br", 0.5325, 0.065, 1.993]], "relaxed_in": "r²SCAN+rVV10"}, "bulk_crystal": {"cell": {"a": 12.568, "b": 3.725, "c": 8.279, "beta": 125.89}, "sites": [["Cd", "2a", 0, 0, 0], ["Sn", "4i", 0.1822, 0, 0.784], ["O", "4i", 0.2011, 0, 0.0604], ["Br", "4i", 0.4179, 0, 0.7029]], "relaxed_in": "r²SCAN+rVV10", "starting_structure": "a calculated one, made by putting other elements into a structure from the Materials Project or the Crystallography Open Database and relaxing it with the learned potential PET-OMat"}}, "values": {"exfoliation_energy_meV_per_Å2": 17.4, "exfoliation_energy_meV_per_atom": 58, "layer_band_gap_eV": 2.85, "layer_gap_is_direct": null, "layer_least_direct_gap_eV": 2.87, "layer_least_direct_gap_at": "k = (0, 0.5)", "layer_band_gap_hse06_eV": 3.35, "layer_band_gap_with_spin_orbit_eV": 2.83, "layer_ionisation_energy_eV": 6.13, "layer_electron_affinity_eV": 3.28, "layer_magnetic_order": "none", "layer_thickness_between_outermost_nuclei_Å": 3.99, "layer_strain_when_freed_percent": {"least": -0.5, "greatest": 0.2}, "layer_spacing_in_the_crystal_Å": 6.71, "shortest_contact_between_layers_Å": 3.92}, "ground_state": {"method": "r²SCAN+rVV10", "program": "dft", "energy_above_hull_meV_per_atom": 62, "magnetic_order": "none"}, "notes_on_the_results": {"notes": ["The layer's gap comes out indirect, with its valence top at a point near k = (0.17, 0.42) and its conduction bottom at k = (0, 0.5), but by under 0.1 eV, too little for the method to settle.", "In HSE06, by the DFT code, at the same positions and without spin–orbit coupling, the layer's gap is 3.35 eV, direct or nearly so. The crystal's gap in HSE06 is 2.77 eV.", "In the DFT code's r²SCAN+rVV10, the layer's gap is 2.83 eV with spin–orbit coupling and 2.85 eV without.", "The shortest contact between the crystal's layers is Sn–Br, which may be partly a chemical bond, unlike those in the van der Waals crystals of our tests."]}, "run_times": {"this_property": ["r²SCAN+rVV10 single point, 14 runs (7 atoms): from 9 s to 30 s (both of those: 144 k-points) on 4 vCPUs, summing to 4.4 min.", "r²SCAN+rVV10 relaxation in a fixed cell, 4 runs (7 atoms, 36 k-points, cell with vacuum): from 5 s (5 steps) to 9 s (4 steps) on 16 vCPUs, summing to 25 s.", "r²SCAN+rVV10 single point with band energies, 2 runs (7 atoms, bands at 60 k-points, cell with vacuum): 8 s (36 k-points) and 15 s (24 k-points) on 16 vCPUs (Intel Xeon).", "r²SCAN+rVV10 single point with band energies, 2 runs (7 atoms, bands at 22 k-points, cell with vacuum): 26 s (24 k-points) and 27 s (36 k-points) on 4 vCPUs (Intel Xeon).", "HSE06 single point with band energies, 2 runs (7 atoms): 20 s (24 k-points, bands at 3 k-points, cell with vacuum) and 25 s (72 k-points, bands at 5 k-points) on 16 vCPUs (Intel Xeon).", "r²SCAN+rVV10+SOC single point with band energies (7 atoms, 24 k-points, bands at 12 k-points, cell with vacuum): 12 s on 16 vCPUs (Intel Xeon).", "Together these used 49 vCPU-minutes."]}}